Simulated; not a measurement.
{"formula": "Y4PtSe2S", "space_group": "P2/m", "property": "plasma frequency and Fermi velocity", "method": {"name": "r²SCAN", "program": "The DFT code and BoltzTraP2 26.3.1", "known_error": "In our tests on 28 metals, its plasma frequencies missed the measured ones by 13% in the median and were mostly too high, most of all in the magnets Fe and FeSn, at 1.7 and 2.6 times the measured."}, "notes": ["BoltzTraP2 interpolated the bands from 793 irreducible k-points. The sums over the Fermi surface are at 300 K, without spin–orbit coupling. The plasma frequency is Drude's, unscreened. All electrons are taken to have one mean free path λ, which isn't calculated. Correlations that make electrons heavier are left out."], "structure": {"cell": {"a": 7.087, "b": 3.983, "c": 7.128, "beta": 109.24}, "sites": [["Y", "2m", 0.254, 0, 0.7645], ["Y", "2n", 0.2368, 0.5, 0.2298], ["Pt", "1a", 0, 0, 0], ["Se", "1f", 0, 0.5, 0.5], ["Se", "1g", 0.5, 0, 0.5], ["S", "1e", 0.5, 0.5, 0]], "relaxed_in": "r²SCAN", "starting_structure": "a calculated one from the Alexandria database"}, "values": {"plasma_frequency_eV": 2.68, "rms_fermi_velocity_1e5_m_per_s": 3.67, "resistivity_times_mean_free_path_1e-16_ohm_m2": 26.8, "lowest_plasma_frequency_eV": 2.45, "highest_plasma_frequency_eV": 3.07, "resistivity_times_mean_free_path_along_best_axis_1e-16_ohm_m2": 21.2, "resistivity_times_mean_free_path_along_worst_axis_1e-16_ohm_m2": 31.3}, "ground_state": {"method": "r²SCAN", "program": "dft", "energy_above_hull_meV_per_atom": 24, "magnetic_order": "none"}, "notes_on_the_results": {"notes": ["The plasma frequency is 3.07 eV at 5° from [101], 2.48 at 5° from [10−1] and 2.45 along b, with a root mean square of 2.68. On their own k-mesh, these sums have 0.49 states per eV and atom at the Fermi level.", "The resistivity times λ is 21.2 × 10⁻¹⁶ Ω m² at 4° from [101], 30.5 along b and 31.3 at 4° from [10−1], with a harmonic mean of 26.8."]}, "run_times": {"this_property": ["r²SCAN single point with band energies, 5 runs (8 atoms, 240 k-points): from 7 s (bands at 113 k-points) to 17 s (bands at 793 k-points) on 16 vCPUs (AMD EPYC), summing to 60 s.", "BoltzTraP2, band interpolation and Boltzmann transport, 3 runs (8 atoms, 4 bands): from 3 s (113 irreducible k-points) to 4 s (793 irreducible k-points) on 4 vCPUs (AMD EPYC), summing to 10 s.", "Together these used 17 vCPU-minutes."]}}